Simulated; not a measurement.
{"formula": "K4FeO4", "space_group": "P-1", "property": "altermagnetism and spin splitting", "method": {"name": "r²SCAN+U (U = 2.5 eV on Fe)", "program": "dft", "known_error": "Its classing of a given order agreed with a second analysis for all 137 antiferromagnets in our tests, so it is as sure as the calculated order and structure."}, "notes": ["In the calculated order, spins are opposed in all of the Fe–Fe pairs at 5.51 Å and in none at 5.54 Å. The real crystal's pattern can be another.", "The remaining notes are on the crystal's structure and ground state.", "In our tests on oxides, the gap in r²SCAN with a U missed measured ones by 0.5 eV on average, and was about as often too wide as too narrow.", "r²SCAN+U can choose the wrong magnetic order, or give one to a crystal that really has none."], "structure": {"cell": {"a": 6.248, "b": 6.37, "c": 9.216, "alpha": 71.22, "beta": 80.73, "gamma": 72.39}, "sites": [["K", "2i", 0.2052, 0.1834, 0.4844], ["K", "2i", 0.249, 0.4235, 0.0912], ["K", "2i", 0.2657, 0.0426, 0.8656], ["K", "2i", 0.2788, 0.5705, 0.6512], ["Fe", "2i", 0.2459, 0.822, 0.2578], ["O", "2i", 0.0369, 0.0974, 0.2345], ["O", "2i", 0.068, 0.6305, 0.3013], ["O", "2i", 0.435, 0.8346, 0.3814], ["O", "2i", 0.4505, 0.713, 0.1181]], "relaxed_in": "r²SCAN+U (U = 2.5 eV on Fe)", "starting_structure": "a guess, made by putting other elements into another crystal's structure, and relaxing or resizing it with learned potentials"}, "values": {"is_altermagnet": false, "largest_spin_moment_within_a_sphere_μB": 3.06}, "ground_state": {"method": "r²SCAN+U", "program": "dft", "energy_above_hull_meV_per_atom": 0, "magnetic_order": "antiferromagnetic"}, "notes_on_the_results": {"notes": ["It isn't an altermagnet, since a translation takes one spin's atoms to the other's, which makes the two spins' bands the same at every k-point. None of the orders that were searched is one."]}}